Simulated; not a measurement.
{"formula": "Rb6MgCl8", "space_group": "Fm-3m", "property": "refractive index and optical absorption", "method": {"name": "r²SCAN+rVV10 by independent particles, moved to HSE06's gap, without excitons, local fields, phonons or spin–orbit coupling", "program": "dft", "known_error": "In our tests on 54 crystals with direct gaps over 1.2 eV, it missed the refractive index measured below the gap by 3% on average, while Abbe numbers were about a quarter too high, and absorption near the edge was often only half the measured."}, "notes": ["The onsets rest on HSE06's gap, which is too narrow in such halides, and leave out excitons, which lower a real edge and so take back part of that error. In our tests on five, that gap lay from 1.5 eV under the measured edge of absorption to 0.3 above it.", "The remaining notes are on the crystal's structure and ground state.", "The gap of a halide in r²SCAN+rVV10 is typically 25 to 35% too narrow, by our tests."], "structure": {"cell": {"a": 12.837}, "sites": [["Rb", "24d", 0, 0.25, 0.25], ["Mg", "4a", 0, 0, 0], ["Cl", "8c", 0.25, 0.25, 0.25], ["Cl", "24e", 0.1998, 0, 0]], "relaxed_in": "r²SCAN+rVV10", "starting_structure": "a calculated one, made by putting other elements into a structure from the Materials Project or the Crystallography Open Database and relaxing it with the learned potential PET-OMat"}, "values": {"refractive_index_at_long_wavelengths": 1.53, "electronic_permittivity": 2.33, "refractive_index_at_589_nm": 1.54, "abbe_number": 51, "onset_of_direct_absorption_at_1_per_μm_eV": 6.0, "onset_above_band_gap_eV": 0.11, "onset_of_direct_absorption_at_10_per_μm_eV": 7.39, "direct_absorption_at_589_nm_per_μm": 0, "efficiency_of_an_ideal_solar_cell_0.5_μm_thick_by_direct_absorption_percent": 0.0}, "ground_state": {"method": "r²SCAN+rVV10", "program": "dft", "energy_above_hull_meV_per_atom": 39, "magnetic_order": "none"}, "notes_on_the_results": {"notes": ["Every transition is moved up by 0.80 eV, which makes the least direct gap 5.98 eV, as in HSE06. The band gap in HSE06 is 5.89 eV, and without phonons nothing is absorbed between the two.", "The transition across r²SCAN+rVV10's least direct gap, at Γ, is allowed: its Kane energy 2|p|²/m is 3.84 eV, as a mean over polarisations. That is summed over the 3 transitions within about 0.03 eV of the lowest.", "Up to 13 eV, the mean ε₂, smoothed by 0.1 eV, has peaks of 2.8 at 9.5 eV, 3.1 at 11.4 eV and 2.8 at 12.4 eV."]}, "run_times": {"this_property": ["HSE06 single point with band energies (15 atoms, 2×2×2 k-mesh, bands at 1 k-point): 18 s on 16 vCPUs (Intel Xeon).", "r²SCAN+rVV10 single point with independent-particle optics (15 atoms, 3×3×3 k-mesh, 150 bands, k·p interpolation between the k-points): 42 s on 4 vCPUs (Intel Xeon).", "r²SCAN+rVV10 single point with independent-particle optics (15 atoms, 3×3×3 k-mesh, 1 k-point for the optics, 49 empty bands): 34 s on 4 vCPUs (Intel Xeon).", "Together these used 9.9 vCPU-minutes."]}}